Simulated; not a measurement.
{"formula": "LaAg3Ga3", "space_group": "P2_1/m", "property": "plasma frequency and Fermi velocity", "method": {"name": "r²SCAN", "program": "The DFT code and BoltzTraP2 26.3.1", "known_error": "In our tests on 28 metals, its plasma frequencies missed the measured ones by 13% in the median and were mostly too high, most of all in the magnets Fe and FeSn, at 1.7 and 2.6 times the measured."}, "notes": ["BoltzTraP2 interpolated the bands from 1492 irreducible k-points. The sums over the Fermi surface are at 300 K, without spin–orbit coupling. The plasma frequency is Drude's, unscreened. All electrons are taken to have one mean free path λ, which isn't calculated. Correlations that make electrons heavier are left out."], "values": {"plasma_frequency_eV": 4.02, "rms_fermi_velocity_1e5_m_per_s": 5.79, "resistivity_times_mean_free_path_1e-16_ohm_m2": 18.8, "lowest_plasma_frequency_eV": 2.93, "highest_plasma_frequency_eV": 4.84, "resistivity_times_mean_free_path_along_best_axis_1e-16_ohm_m2": 13.3, "resistivity_times_mean_free_path_along_worst_axis_1e-16_ohm_m2": 33.7}, "structure": {"cell": {"a": 7.095, "b": 4.421, "c": 9.488, "beta": 110.48}, "sites": [["La", "2e", 0.1144, 0.25, 0.2482], ["Ag", "2e", 0.2423, 0.25, 0.9283], ["Ag", "2e", 0.4985, 0.25, 0.6179], ["Ag", "2e", 0.5896, 0.25, 0.184], ["Ga", "2e", 0.1356, 0.25, 0.6353], ["Ga", "2e", 0.6979, 0.25, 0.9183], ["Ga", "2e", 0.7574, 0.25, 0.4801]], "relaxed_in": "r²SCAN", "starting_structure": "a calculated one from the Alexandria database"}, "ground_state": {"method": "r²SCAN", "program": "dft", "energy_above_hull_meV_per_atom": 83, "magnetic_order": "none"}, "notes_on_the_results": {"notes": ["The plasma frequency is 4.84 eV along b, 4.04 at 5° from the normal to the bc plane and 2.93 at 5° from c, with a root mean square of 4.02. On their own k-mesh, these sums have 0.37 states per eV and atom at the Fermi level.", "The resistivity times λ is 13.3 × 10⁻¹⁶ Ω m² along b, 18.1 at 10° from the normal to the bc plane and 33.7 at 10° from c, with a harmonic mean of 18.8."]}, "run_times": {"this_property": ["r²SCAN single point with band energies, 8 runs (14 atoms, 168 k-points): from 16 s (bands at 80 k-points) to 1.7 min (bands at 746 k-points) on 16 vCPUs, summing to 7.2 min.", "BoltzTraP2, band interpolation and Boltzmann transport, 4 runs (14 atoms, 7 bands): from 5 s (80 irreducible k-points) to 11 s (1,492 irreducible k-points) on 4 vCPUs (AMD EPYC), summing to 27 s.", "Together these used 2.0 vCPU-hours."]}}